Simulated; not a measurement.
{"formula": "Rh3Al5", "space_group": "Cmmm", "property": "optical response and colour of a metal", "method": {"name": "r²SCAN", "program": "dft", "known_error": "In our tests on 21 metals, its reflectance near 633 nm missed the measured one by 4 percentage points in the median, but by 19 to 28 in copper, TiN and AuAl₂, and in an earlier test by 38 in VN."}, "notes": ["The spectrum is that of independent particles, without local fields or spin–orbit coupling. The free electrons' damping isn't calculated, but taken as 0.1 eV. The transitions between bands are smeared by 0.1 eV, and their lifetimes, which would smooth peaks and dips, are left out.", "A reflectance is a flat surface's at normal incidence, and the colour is that of its mirror reflection in daylight. They and ε are means over polarisations. The film is free-standing and has that mean ε, and the sunlight is AM1.5G. The sphere is far smaller than the wavelength, and a value for a range is a mean over photon energy.", "The lowest plasmon is taken as the first energy at which ε₁ rises through zero with an ε₂ under 2, or under 5 if that zero is sharp. The strongest peak of energy loss can lie far higher. Over 8 eV ε₁ often grazes zero, so the plasmon can be many eV wide, and another zero could have counted. Its energy hasn't been tested against measurement."], "values": {"unscreened_plasma_energy_of_free_electrons_eV": 4.81, "least_unscreened_plasma_energy_over_polarisations_eV": 4.01, "polarisation_of_plasmon_and_onset": "along b", "lowest_plasmon_eV": 19.52, "interband_onset_eV": null, "reflectance_percent": {"450 nm": 45, "550 nm": 45, "633 nm": 46, "650 nm": 46}, "permittivity_at_633_nm": {"ε1": 4.7, "ε2": 14}, "interband_ε2": {"0.5 eV": 46, "0.75 eV": 37, "1 eV": 24, "1.25 eV": 13, "1.5 eV": 12, "2 eV": 14, "3 eV": 14, "5 eV": 11}, "colour_CIELAB": {"L*": 73, "a*": 1, "b*": 1, "C*": 1}, "sunlight_absorbed_by_an_opaque_piece_percent": 46, "daylight_through_a_10_nm_film_percent": 31, "width_of_hyperbolic_range_eV": 0.0, "absorption_of_a_small_sphere_in_water_um2_per_um3": {"400 to 700 nm": 15, "700 to 1350 nm": 7.6}, "mean_interband_ε2_from_800_to_2500_nm": 25}, "structure": {"cell": {"a": 7.383, "b": 7.436, "c": 4.042}, "sites": [["Rh", "2a", 0, 0, 0], ["Rh", "4h", 0.299, 0, 0.5], ["Al", "2b", 0.5, 0, 0], ["Al", "4e", 0.25, 0.25, 0], ["Al", "4j", 0, 0.2068, 0.5]], "relaxed_in": "r²SCAN", "starting_structure": "a calculated one from the Alexandria database"}, "ground_state": {"method": "r²SCAN", "program": "dft", "energy_above_hull_meV_per_atom": 106, "magnetic_order": "none"}, "notes_on_the_results": {"notes": ["The free electrons' plasma energy is 4.81 eV (4.0 along a, 5.6 along b and 4.6 along c). The plasmon is given for light polarised along b, where the crystal conducts best. That polarisation's ε₁ first rises through zero at 2.36 eV, but with an ε₂ of 13 that is too damped to count as a plasmon. The lowest zero that is sharp, or has little loss, is the plasmon at 19.52 eV.", "Up to 8 eV, the mean ε₂ of the transitions between bands has a local peak of 12 at 5.5 eV. For light polarised along b, the ε₂ of the transitions between bands is already over 1 at 0.3 eV, the lowest energy that is looked at, so no onset is given. A clear window, in which it stays under 1 just above the plasmon, is looked for only where the plasmon lies under 5 eV.", "At 633 nm, by axis, ε is 12 + 14i along a, −2.8 + 15i along b and 4.8 + 14i along c. Depending on the polarisation, it reflects 43% along a, 53% along b and 43% along c, a contrast of 10 points.", "Between 0.5 and 5 eV, a small sphere of it in water absorbs with its most prominent peak at 4.44 eV, where its cross-section for each volume is 40 μm² per μm³ and ε is −0.85 + 7.3i for the polarisation that absorbs most. The sphere's plasmon needs ε₁ near −3.5 and a small ε₂.", "From 3.17 eV to 4.53 eV, ε₁ is negative for one polarisation and positive for another, and that is the widest of several such stretches. But to count as hyperbolic it has to be larger in size than ε₂ in both, and no such range is 0.05 eV wide. Within that stretch it comes nearest at 4.24 eV, where ε is 4.6 + 8.6i along a, −2.1 + 8.9i along b and 1.7 + 9.4i along c.", "The remaining notes are on the crystal's structure and ground state.", "Another structure of this formula, one built by analogy in space group P-1, lies 84 meV per atom below the crystal."]}, "run_times": {"this_property": ["r²SCAN single point with independent-particle optics (8 atoms, 504 k-points, 252-point k-mesh for the optics, 84 bands, k·p interpolation between the k-points): 44 s on 4 vCPUs (AMD EPYC)."]}}